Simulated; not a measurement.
{"material": "amorphous SiO₂/largely crystalline HfO₂ with an oxide layer of 75% La and 25% Al", "family": "dipole layers between amorphous silica and largely crystalline hafnia", "design": {"dopant": "La", "codopant": "Al", "share": 25}, "added_cations_1e14_per_cm2": {"Al": 1.81, "La": 5.44}, "method": "Learned potentials made this structure. NEP89 quenched the two films, and PET-MAD relaxed them, and then, with every mass set to 25 u, melted the middle of the stack at 5000 K, held it at 3200 K for 4.5 ps, cooled it to 1400 K in 9 ps and then to 100 K, and relaxed it. r²SCAN at 500 eV (PAW, Γ point, dipole correction) then relaxed it for up to 12 steps, towards 0.12 eV/Å. Atoms tagged 0 stayed where the potentials put them, and those tagged 2 moved as one body. The undoped stacks' and crystalline oxides' values were calculated beforehand in the DFT code, with the same PAW files. A threshold shift is the vacuum step of a blank, which is the same stack with a layer of HfO₂, less this stack's.", "check_against_measurements": "This method missed its check: for six elements, differences between mean shifts were 0.32 V off, where 0.25 was allowed and predicting no change gives 0.44. That supports a large change's direction, and not its size. The other quantities are unchecked. Measured with Al alone, in other stacks: +40 mV for each 10¹⁴/cm² (Suarez-Segovia et al., IEEE Electron Device Letters), and +0.12 V for 0.56 nm of its oxide (Zheng et al., IEEE Transactions on Electron Devices, 2022).", "limits": "There is no silicon channel, gate metal or fixed charge, and the layer was put at the interface by hand. The potentials have no explicit long-range electrostatics. PET-MAD's energies favour large dipoles more than r²SCAN's do, so it probably exaggerates differences between layers. The slab's free faces can set its gap. The melt's height is fixed by an assumed volume for each oxide, which the added thickness mostly repeats.", "note": "This is one small glass. Its step scatters from glass to glass by 0.6 to 1.2 V, depending on the layer, so only the mean of many is a prediction. A state's shares are as the DFT code divides it among the atoms, and another division would give other shares.", "zero_of_the_shifts": "The blank only adds HfO₂ to HfO₂, which should shift nothing, yet its vacuum step lies 0.26 ± 0.05 V from that of the stack with no layer, for an unknown cause. So the zero of these shifts is unsure by about that much, and those from the blank were mostly more negative than the measured ones.", "threshold_shift_of_all_cells_V": {"mean": -0.486, "standard_error": 0.073, "cells": 128, "mean_from_the_stack_with_no_layer": -0.221}, "r2SCAN": {"vacuum_step_hafnia_less_silica_eV": -0.862, "slab_gap_eV": 4.101, "highest_filled_state_shares": {"O": 0.93, "Si": 0.0, "Hf": 0.03, "La": 0.03, "Al": 0.0}, "lowest_empty_state_shares": {"O": 0.49, "Si": 0.01, "Hf": 0.24, "La": 0.27, "Al": 0.0}, "threshold_shift_V": -1.033, "largest_force_left_eV_per_angstrom": 0.078, "dopants": {"Al": {"effective_coordination_number": 3.95, "oxygen_bond_angstrom": 1.774, "share_of_its_oxygens_on_Si": 0.25, "share_of_its_oxygens_on_Hf": 0.38}, "La": {"effective_coordination_number": 5.69, "oxygen_bond_angstrom": 2.414, "share_of_its_oxygens_on_Si": 0.26, "share_of_its_oxygens_on_Hf": 0.67}}, "Si_O_Si_bridges": 44, "oxygens_on_one_Si": 8, "O_O_bonds": 0}, "structure_from_the_learned_potentials": {"cell_angstrom": [10.5, 10.5, 29.0], "elements": "O O O O Si Si O Si Si Si Si O O Si O O O O Si O O O Si O O O Si Si O Si Si Si Si O O O O Si O O O Si O Si O O O O Si O O O O O O Si Si O Si O O O O O Si O O O O Si O O Hf O O O O O O O O O O O O O O Hf O Hf O Hf O O Hf O O O O O Hf Hf O Hf O O O O O Hf O Hf Hf Hf O Hf O Hf O Hf O O O O O O Hf Hf Hf O Hf O O O Hf Hf Hf O O O O Hf Hf O O O La O La La Al Al La La O O O O O O O O O La", "tags": "11100110101111110100100100100100010101110111101110000011010011101010010111211112112221122211221212112121222222211222121212121112221211212112111211111111111111111111", "positions_angstrom": [[1.058, 5.252, 11.16], [0.012, 6.717, 13.042], [2.375, 2.022, 12.674], [1.158, 9.436, 7.196], [10.282, 9.322, 8.003], [6.464, 6.746, 11.943], [6.603, 8.393, 11.938], [3.871, 9.848, 6.511], [1.817, 1.697, 11.196], [7.702, 5.45, 6.462], [3.875, 0.182, 9.421], [4.957, 6.56, 11.249], [2.478, 7.419, 12.156], [7.266, 5.507, 14.812], [4.344, 9.116, 13.034], [9.135, 4.619, 12.134], [6.388, 6.367, 6.263], [0.322, 9.14, 12.112], [8.786, 3.986, 8.855], [4.925, 8.612, 6.341], [10.285, 4.47, 9.109], [4.45, 1.598, 8.832], [5.206, 7.167, 7.024], [8.605, 10.332, 11.418], [5.641, 7.363, 8.589], [8.546, 9.056, 5.423], [3.308, 7.895, 13.502], [4.771, 2.083, 7.319], [7.656, 3.997, 5.728], [1.25, 4.429, 9.771], [1.164, 9.407, 5.585], [3.706, 4.853, 7.919], [9.131, 0.048, 5.826], [4.893, 4.94, 9.078], [3.899, 6.18, 6.983], [8.078, 3.348, 10.133], [9.299, 10.493, 7.455], [7.921, 3.634, 11.713], [6.188, 0.387, 12.355], [3.212, 4.371, 18.261], [9.624, 7.906, 7.542], [1.061, 7.927, 12.81], [0.732, 4.223, 13.622], [7.838, 0.58, 12.627], [4.88, 9.811, 10.373], [0.422, 7.996, 5.177], [2.677, 0.539, 10.439], [7.156, 6.214, 10.517], [5.652, 6.214, 9.765], [3.931, 3.467, 7.087], [6.352, 2.299, 7.187], [4.395, 0.877, 6.276], [0.125, 0.099, 5.119], [2.744, 9.601, 5.326], [6.908, 6.388, 16.188], [10.165, 10.144, 11.042], [9.46, 7.758, 5.907], [8.094, 0.03, 14.1], [7.792, 2.586, 6.533], [8.871, 6.288, 5.686], [6.468, 4.166, 12.067], [8.018, 2.197, 12.54], [6.889, 6.482, 13.499], [8.246, 1.367, 5.544], [5.441, 9.502, 11.856], [8.867, 2.793, 7.744], [1.798, 2.969, 10.189], [2.251, 5.004, 8.618], [7.91, 5.144, 8.068], [0.11, 5.165, 12.487], [3.472, 9.816, 8.099], [10.405, 9.479, 9.593], [1.876, 2.643, 18.553], [5.644, 6.035, 19.898], [1.459, 9.526, 23.878], [8.431, 7.694, 18.296], [0.439, 6.048, 20.11], [8.443, 9.46, 20.228], [8.47, 4.408, 18.163], [6.701, 6.027, 23.881], [3.224, 9.564, 20.107], [0.665, 4.326, 18.16], [1.773, 7.775, 22.061], [9.517, 9.53, 23.828], [9.513, 6.035, 23.836], [10.25, 1.667, 15.052], [8.424, 2.573, 20.077], [5.554, 0.778, 23.449], [4.304, 4.285, 21.868], [8.146, 6.031, 22.359], [3.175, 7.498, 18.125], [4.453, 7.855, 19.693], [4.304, 0.778, 21.863], [7.029, 4.28, 22.065], [7.066, 6.026, 18.472], [7.028, 0.779, 22.065], [8.511, 0.638, 18.278], [4.26, 6.038, 23.826], [8.031, 2.314, 16.483], [5.881, 7.853, 18.116], [5.558, 4.279, 23.453], [4.538, 0.766, 19.775], [7.028, 7.779, 22.067], [4.614, 4.239, 19.768], [1.777, 0.778, 22.061], [9.556, 0.779, 21.875], [9.515, 2.529, 23.83], [6.702, 9.529, 23.881], [1.774, 4.282, 22.055], [2.892, 9.527, 22.345], [4.26, 9.53, 23.818], [9.932, 0.769, 19.712], [8.933, 0.547, 15.905], [0.311, 0.777, 23.456], [9.555, 4.282, 21.876], [5.553, 7.778, 23.453], [5.72, 9.585, 19.944], [0.312, 4.278, 23.456], [5.925, 4.262, 18.049], [0.309, 7.776, 23.459], [0.419, 9.481, 19.595], [1.458, 6.024, 23.879], [7.58, 9.365, 16.458], [1.458, 2.531, 23.872], [5.698, 2.495, 19.863], [2.032, 3.287, 15.823], [7.259, 2.572, 18.328], [2.894, 6.029, 22.348], [8.144, 9.529, 22.357], [4.261, 2.53, 23.817], [9.754, 4.304, 19.776], [6.702, 2.529, 23.877], [4.803, 2.182, 15.64], [0.512, 7.33, 17.853], [8.146, 2.529, 22.355], [9.842, 7.784, 19.765], [2.893, 2.53, 22.343], [0.654, 1.149, 18.03], [3.151, 2.557, 20.213], [9.556, 7.776, 21.875], [8.353, 5.986, 20.192], [1.876, 6.01, 18.681], [7.213, 9.502, 18.546], [4.303, 7.778, 21.865], [3.358, 1.196, 18.071], [5.914, 0.757, 17.969], [1.825, 9.55, 17.534], [6.346, 4.218, 14.84], [5.318, 2.653, 13.363], [4.215, 4.496, 15.984], [4.56, 0.927, 16.764], [2.12, 3.216, 14.012], [9.384, 7.619, 16.106], [5.625, 8.416, 15.614], [8.869, 5.428, 14.932], [1.845, 8.408, 14.199], [3.646, 4.052, 13.824], [3.154, 6.051, 20.264], [4.031, 9.85, 16.261], [0.471, 2.591, 20.059], [0.305, 1.111, 11.215], [4.072, 6.971, 14.549], [10.341, 9.585, 16.248], [10.075, 3.64, 15.919]]}, "structure_after_r2SCAN": {"cell_angstrom": [10.5, 10.5, 29.0], "elements": "O O O O Si Si O Si Si Si Si O O Si O O O O Si O O O Si O O O Si Si O Si Si Si Si O O O O Si O O O Si O Si O O O O Si O O O O O O Si Si O Si O O O O O Si O O O O Si O O Hf O O O O O O O O O O O O O O Hf O Hf O Hf O O Hf O O O O O Hf Hf O Hf O O O O O Hf O Hf Hf Hf O Hf O Hf O Hf O O O O O O Hf Hf Hf O Hf O O O Hf Hf Hf O O O O Hf Hf O O O La O La La Al Al La La O O O O O O O O O La", "tags": "11100110101111110100100100100100010101110111101110000011010011101010010111211112112221122211221212112121222222211222121212121112221211212112111211111111111111111111", "positions_angstrom": [[1.063, 5.309, 11.137], [0.012, 6.809, 12.98], [2.306, 1.979, 12.684], [1.158, 9.436, 7.196], [10.282, 9.322, 8.003], [6.477, 6.897, 11.844], [6.62, 8.539, 11.834], [3.871, 9.848, 6.511], [1.79, 1.708, 11.186], [7.702, 5.45, 6.462], [3.845, 0.198, 9.401], [4.956, 6.659, 11.206], [2.388, 7.644, 11.956], [7.218, 5.643, 14.643], [4.317, 9.217, 12.91], [9.114, 4.732, 12.048], [6.388, 6.367, 6.263], [0.092, 9.249, 12.13], [8.786, 3.986, 8.855], [4.925, 8.612, 6.341], [10.292, 4.434, 9.123], [4.45, 1.598, 8.832], [5.206, 7.167, 7.024], [8.493, 10.557, 11.176], [5.641, 7.363, 8.589], [8.546, 9.056, 5.423], [3.254, 8.006, 13.322], [4.771, 2.083, 7.319], [7.656, 3.997, 5.728], [1.258, 4.446, 9.78], [1.164, 9.407, 5.585], [3.706, 4.853, 7.919], [9.131, 0.048, 5.826], [4.89, 4.941, 9.088], [3.899, 6.18, 6.983], [8.035, 3.374, 10.107], [9.299, 10.493, 7.455], [7.869, 3.778, 11.657], [6.122, 0.521, 12.272], [3.211, 4.637, 17.938], [9.624, 7.906, 7.542], [0.988, 8.07, 12.703], [0.677, 4.304, 13.595], [7.776, 0.743, 12.457], [4.891, 9.846, 10.29], [0.422, 7.996, 5.177], [2.665, 0.555, 10.436], [7.17, 6.337, 10.446], [5.647, 6.23, 9.75], [3.931, 3.467, 7.087], [6.352, 2.299, 7.187], [4.395, 0.877, 6.276], [0.125, 0.099, 5.119], [2.744, 9.601, 5.326], [6.825, 6.517, 15.991], [10.063, 10.24, 10.971], [9.46, 7.758, 5.907], [8.193, 0.115, 13.846], [7.792, 2.586, 6.533], [8.871, 6.288, 5.686], [6.421, 4.367, 11.919], [7.898, 2.359, 12.491], [6.899, 6.683, 13.389], [8.246, 1.367, 5.544], [5.434, 9.612, 11.774], [8.867, 2.793, 7.744], [1.852, 3.011, 10.223], [2.251, 5.004, 8.618], [7.91, 5.144, 8.068], [0.093, 5.248, 12.447], [3.472, 9.816, 8.099], [10.409, 9.484, 9.59], [1.88, 2.857, 18.08], [5.623, 6.248, 19.582], [1.458, 9.76, 23.535], [8.41, 7.911, 17.979], [0.437, 6.288, 19.801], [8.441, 9.682, 19.897], [8.458, 4.592, 17.854], [6.7, 6.262, 23.538], [3.212, 9.79, 19.76], [0.652, 4.602, 17.833], [1.772, 8.01, 21.718], [9.515, 9.765, 23.485], [9.512, 6.269, 23.492], [10.303, 1.89, 14.772], [8.422, 2.783, 19.756], [5.553, 1.012, 23.106], [4.302, 4.519, 21.525], [8.144, 6.266, 22.016], [3.178, 7.717, 17.781], [4.439, 8.082, 19.366], [4.302, 1.012, 21.52], [7.028, 4.514, 21.722], [7.056, 6.234, 18.192], [7.027, 1.014, 21.722], [8.503, 0.852, 17.955], [4.258, 6.272, 23.483], [8.019, 2.499, 16.167], [5.874, 8.077, 17.826], [5.556, 4.514, 23.11], [4.516, 0.989, 19.441], [7.026, 8.014, 21.724], [4.595, 4.439, 19.444], [1.775, 1.012, 21.718], [9.554, 1.014, 21.532], [9.514, 2.764, 23.487], [6.701, 9.764, 23.538], [1.773, 4.516, 21.712], [2.89, 9.762, 22.002], [4.259, 9.765, 23.475], [9.942, 1.009, 19.374], [8.98, 0.747, 15.618], [0.31, 1.012, 23.113], [9.554, 4.516, 21.533], [5.552, 8.013, 23.11], [5.714, 9.824, 19.628], [0.31, 4.513, 23.113], [5.913, 4.451, 17.755], [0.308, 8.011, 23.116], [0.413, 9.712, 19.262], [1.456, 6.259, 23.536], [7.565, 9.569, 16.148], [1.457, 2.766, 23.529], [5.704, 2.696, 19.555], [2.0, 3.278, 15.845], [7.236, 2.772, 18.034], [2.893, 6.264, 22.004], [8.142, 9.764, 22.014], [4.26, 2.764, 23.474], [9.773, 4.528, 19.454], [6.701, 2.763, 23.534], [4.772, 2.344, 15.294], [0.49, 7.552, 17.524], [8.145, 2.763, 22.012], [9.838, 8.019, 19.432], [2.892, 2.765, 22.0], [0.606, 1.362, 17.659], [3.146, 2.791, 19.838], [9.555, 8.011, 21.532], [8.355, 6.209, 19.861], [1.862, 6.252, 18.367], [7.206, 9.724, 18.239], [4.302, 8.012, 21.522], [3.352, 1.387, 17.723], [5.904, 0.972, 17.636], [1.821, 9.75, 17.2], [6.274, 4.38, 14.58], [5.111, 2.838, 13.053], [4.201, 4.714, 15.723], [4.556, 1.11, 16.436], [1.96, 3.149, 14.034], [9.358, 7.836, 15.794], [5.594, 8.562, 15.392], [8.815, 5.576, 14.757], [1.822, 8.518, 14.071], [3.411, 4.124, 13.695], [3.144, 6.301, 19.932], [4.025, 10.036, 15.936], [0.472, 2.832, 19.658], [0.265, 1.177, 11.127], [4.023, 7.038, 14.323], [10.344, 9.771, 15.915], [9.958, 3.837, 15.786]]}, "run_times": ["melt and quench of 2 cells with the learned potential PET-MAD, 64 runs (164 atoms): 2,437 to 4,564 s each on 4 vCPUs (AMD EPYC, Intel Xeon).", "r²SCAN relaxation, 128 runs (164 atoms): 139 to 1,220 s each on 16 vCPUs (AMD EPYC, Intel Xeon).", "HSE06 single point, 4 runs (164 atoms): 522 to 1,167 s each on 16 vCPUs (AMD EPYC, Intel Xeon)."]}